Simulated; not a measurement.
{"formula": "Al4SiC4", "space_group": "P6_3mc", "property": "lattice thermal conductivity", "of": {"temperature_K": 600}, "method": {"name": "the phonons' Boltzmann equation with three-phonon, four-phonon and isotope scattering, and wave-like tunnelling between branches, on forces from r²SCAN", "program": "The DFT code, phono3py 4.13 and FourPhonon 1.3, with our own scripts for the force constants", "known_error": "In our test of r²SCAN near 300 K on 44 crystals that are bonded in three dimensions, it lay typically 13% above single crystals' measured values and 50% above polycrystals', and one in ten was off by a factor of 2."}, "notes": ["The crystal is taken as perfectly ordered, and any mixing of its elements on one kind of site, as in a solid solution, would usually lower the conductivity, and greatly if their masses differ widely.", "The conductivity is a mean over directions, for the perfect lattice as it is at 0 K, whether or not that survives to this temperature.", "The force constants were fitted to the forces in 78 randomly displaced supercells, with Born charges found by perturbation theory with r²SCAN.", "The strongest bonds set the cubic forces' share, which says little of a loosely held atom.", "The carriers' medians are weighted by the heat that each mode carries, and that of the free path needn't be the product of the other two. These medians follow whichever modes still carry the heat, so more scattering can raise them.", "Branches are counted from the lowest at each wavevector.", "The phonons' mesh has 363 wavevectors, and a listed mode's share of the heat is that of all its equivalent wavevectors together. The modes nearest Γ also stand for the longer waves that the mesh misses, so their shares, and those of the lowest frequencies, depend on the mesh.", "Tunnelling between branches is in the conductivity, and is left out of the shares of the heat and of the medians. Tunnelling isn't calculated again for any figure in grains, with one isotope or without four-phonon scattering.", "The grains' walls are taken to scatter every phonon.", "Wavevectors q are in the reciprocal axes of the conventional cell.", "The remaining notes are on the crystal's structure and ground state.", "The gap in r²SCAN is typically 20 to 30% too narrow, by our tests."], "caution": "The crystal's structure or ground state is in some doubt; see the notes after the results.", "values": {"conductivity_W_per_m_K": 12, "conductivity_by_axis_W_per_m_K": {"a": 14, "b": 14, "c": 8.8}, "isotopically_pure_conductivity_W_per_m_K": 12, "conductivity_in_100_nm_grains_W_per_m_K": 9.5, "lattice_thermal_diffusivity_mm2_per_s": 3.8, "isochoric_heat_capacity_MJ_per_m3_K": 3.24, "heat_carriers": {"median_free_path_nm": 15, "median_speed_km_per_s": 5.1, "median_lifetime_ps": 3.2, "percent_of_heat_capacity_that_carries_half_the_heat": 2.0}, "frequency_below_which_heat_is_carried_cm-1": {"50%": 172, "90%": 391}, "percent_of_heat_by_frequency_cm-1": {"0 to 50": 6, "50 to 100": 19, "100 to 150": 21, "150 to 200": 10, "200 to 250": 11, "250 to 300": 6, "300 to 350": 11, "350 to 400": 8, "400 to 450": 4, "450 to 500": 1, "over 500": 4}, "percent_of_heat_by_branch": {"1": 11, "2": 14, "3": 7, "4": 9, "5": 8, "6": 3, "7 to 54": 47}, "modes_that_carry_the_most_heat": [{"branch": 5, "at": "q = (1/11, 0, 1/3)", "equivalent_wavevectors": 12, "frequency_cm-1": 125, "speed_km_per_s": 10, "lifetime_ps": 5.1, "percent_of_heat": 5.7}, {"branch": 2, "at": "q = (1/11, 0, 0)", "equivalent_wavevectors": 6, "frequency_cm-1": 67, "speed_km_per_s": 6.3, "lifetime_ps": 16, "percent_of_heat": 4.2}, {"branch": 2, "at": "q = (1/11, 0, 1/3)", "equivalent_wavevectors": 12, "frequency_cm-1": 79, "speed_km_per_s": 6.5, "lifetime_ps": 8.1, "percent_of_heat": 3.6}, {"branch": 4, "at": "q = (1/11, 0, 0)", "equivalent_wavevectors": 6, "frequency_cm-1": 116, "speed_km_per_s": 10, "lifetime_ps": 5.3, "percent_of_heat": 3.6}, {"branch": 1, "at": "q = (1/11, 0, 1/3)", "equivalent_wavevectors": 12, "frequency_cm-1": 74, "speed_km_per_s": 5.9, "lifetime_ps": 8.8, "percent_of_heat": 3.2}, {"branch": 2, "at": "q = (0, 0, 1/3)", "equivalent_wavevectors": 2, "frequency_cm-1": 32, "speed_km_per_s": 6.2, "lifetime_ps": 87, "percent_of_heat": 2.9}, {"branch": 1, "at": "q = (0, 0, 1/3)", "equivalent_wavevectors": 2, "frequency_cm-1": 32, "speed_km_per_s": 6.2, "lifetime_ps": 87, "percent_of_heat": 2.9}, {"branch": 1, "at": "q = (1/11, 0, 0)", "equivalent_wavevectors": 6, "frequency_cm-1": 67, "speed_km_per_s": 5.8, "lifetime_ps": 11, "percent_of_heat": 2.3}], "heat_capacity_weighted_anharmonic_linewidth_percent_of_frequency": 2.0, "cubic_forces_at_classical_thermal_displacements_percent_of_harmonic": 18, "four_phonon_percent_of_heat_carrying_phonons_scattering": 7, "tunnelling_percent_of_conductivity": 5}, "structure": {"cell": {"a": 3.276, "c": 21.687}, "sites": [["Al", "2a", 0, 0, 0], ["Al", "2b", "1/3", "2/3", 0.0849], ["Al", "2b", "1/3", "2/3", 0.3035], ["Al", "2b", "1/3", "2/3", 0.8956], ["Si", "2a", 0, 0, 0.1858], ["C", "2a", 0, 0, 0.1], ["C", "2a", 0, 0, 0.3488], ["C", "2b", "1/3", "2/3", 0.2132], ["C", "2b", "1/3", "2/3", 0.9836]], "relaxed_in": "r²SCAN", "starting_structure": "a measured one from the Crystallography Open Database"}, "ground_state": {"method": "r²SCAN", "program": "dft", "energy_above_hull_meV_per_atom": 51, "magnetic_order": "none"}, "notes_on_the_results": {"notes": ["The conductivity would be 8% higher without four-phonon scattering, and 2% lower in the relaxation-time approximation.", "Our own correction for the longest sound waves, which phono3py's mesh samples poorly, gives 9% of the conductivity.", "A separate calculation of its harmonic spectrum, by frozen waves, found no imaginary mode at its own wavevectors.", "The remaining notes are on the crystal's structure and ground state.", "Learned potentials relaxed some other structures of this formula and put them higher, and DFT didn't calculate them, so one may still be lower."]}, "run_times": {"this_property": ["Drawing of randomly displaced supercells: 2 s on 4 vCPUs (AMD EPYC).", "r²SCAN single point, 82 runs: from 4 s (54 atoms, 9 k-points) to 22 s (90 atoms, 10 k-points) on 16 vCPUs (AMD EPYC), summing to 15 min.", "r²SCAN DFPT permittivity and Born charges with their ground state (18 atoms, 128 k-points, 128-point k-mesh for the field's response in a reduced basis): 66 s on 16 vCPUs (AMD EPYC).", "phono3py and FourPhonon, phonon Boltzmann transport with three-phonon scattering and randomly sampled four-phonon processes, after a fit of force constants to given forces (18 atoms, 363 three-phonon q-points): 3.7 min on 16 vCPUs (AMD EPYC).", "Together these used 5.3 vCPU-hours."]}}